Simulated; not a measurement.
{"formula": "Cu6As4S9", "space_group": "P1", "property": "point defect", "of": {"defect": "interstitial As"}, "method": {"name": "r²SCAN supercell at one k-point, searched from several starting structures in PBEsol, corrected for its size, and set against HSE06's band edges", "program": "VASP 6.6.1, with our DFT code for the band edges and the permittivity, and pydefect 0.10.1 for the correction"}, "notes": ["Charges from +3 to −1 were calculated, in a supercell of 76 atoms whose images lie 10.5 Å apart. There, at one mean-value k-point, away from Γ, VASP relaxed 19 defect structures with PBEsol, and then, with r²SCAN, the best at each charge that the defect held. A relaxation stops, often at its first step in the second functional, once it is predicted to gain under 4 meV more in the first or 8 meV in the second, and that gain is counted. One that runs out of steps may have up to 50 meV left. The size correction (after Kumagai and Oba) uses a static permittivity of 13.0 to 15.3 by axis, from our DFT code's perturbation theory with r²SCAN. That functional gives this crystal a direct gap of only 0.52 eV, so the permittivity is a rough one, from a coarse k-mesh that avoids the points of high symmetry.", "The remaining notes are on the crystal's structure and ground state.", "r²SCAN puts Cu's and Ag's filled d levels too high, so such a compound's gap is typically 0.6 to 1.1 eV too narrow, and can close."], "caution": "Some of these results are doubtful; see the notes after them.", "structure": {"cell": {"a": 9.078, "b": 9.07, "c": 9.829, "alpha": 90.11, "beta": 107.75, "gamma": 109.44}, "sites": [["Cu", "1a", 0, 0, 0], ["Cu", "1a", 0.0441, 0.3502, 0.8063], ["Cu", "1a", 0.1327, 0.0503, 0.3971], ["Cu", "1a", 0.3369, 0.4508, 0.5994], ["Cu", "1a", 0.378, 0.7764, 0.4043], ["Cu", "1a", 0.4468, 0.143, 0.1904], ["Cu", "1a", 0.4979, 0.4978, 0.9969], ["Cu", "1a", 0.5759, 0.1692, 0.6014], ["Cu", "1a", 0.647, 0.5259, 0.3848], ["Cu", "1a", 0.6911, 0.9051, 0.1918], ["Cu", "1a", 0.8043, 0.5962, 0.8066], ["Cu", "1a", 0.8518, 0.9369, 0.6099], ["As", "1a", 0.091, 0.6983, 0.6134], ["As", "1a", 0.1764, 0.3894, 0.2177], ["As", "1a", 0.2558, 0.7536, 0.999], ["As", "1a", 0.2811, 0.0657, 0.7817], ["As", "1a", 0.5095, 0.8319, 0.7843], ["As", "1a", 0.756, 0.2549, 1.0007], ["As", "1a", 0.8713, 0.2854, 0.3738], ["As", "1a", 0.9286, 0.6106, 0.2052], ["S", "1a", 0.054, 0.1022, 0.8004], ["S", "1a", 0.0816, 0.4387, 0.5982], ["S", "1a", 0.1313, 0.7963, 0.3941], ["S", "1a", 0.2015, 0.1509, 0.2019], ["S", "1a", 0.2493, 0.4914, 1.0094], ["S", "1a", 0.3359, 0.1976, 0.6002], ["S", "1a", 0.4014, 0.5328, 0.3963], ["S", "1a", 0.4363, 0.8856, 0.2058], ["S", "1a", 0.4889, 0.2433, 0.9887], ["S", "1a", 0.549, 0.5988, 0.7955], ["S", "1a", 0.5932, 0.9258, 0.5995], ["S", "1a", 0.6343, 0.2735, 0.4048], ["S", "1a", 0.6999, 0.6543, 0.1972], ["S", "1a", 0.7409, 0.9893, 0.9866], ["S", "1a", 0.7831, 0.3352, 0.7942], ["S", "1a", 0.8367, 0.6815, 0.5946], ["S", "1a", 0.8799, 0.0429, 0.4027], ["S", "1a", 0.9964, 0.7473, 0.0107]], "relaxed_in": "r²SCAN", "starting_structure": "a measured one from the Crystallography Open Database"}, "values": {"host_band_gap_eV": 1.11, "stable_charges": [1, -1], "further_charges_may_be_stable": true, "transition_levels": [{"charges": "+1/-1", "above_valence_band_eV": 0.08, "below_conduction_band_eV": 1.03}], "formation_energy_with_fermi_level_at_valence_band_top_eV": {"+3": 2.1, "+2": 2.3, "+1": 1.99, "-1": 2.15}, "formation_energy_with_fermi_level_in_mid_gap_eV": 1.6, "growth_for_these_energies": {"favours_the_defect": "most", "chemical_potentials_from_elements_at_0_K_eV": {"As": 0.0}, "in_equilibrium_with": ["the phases into which the crystal would decompose, in its place", "elemental As"]}}, "ground_state": {"method": "r²SCAN", "program": "our DFT code", "energy_above_hull_meV_per_atom": 32, "magnetic_order": "none"}, "notes_on_the_results": {"notes": ["Aligned by the mean electrostatic potential, HSE06's valence-band top lies 0.54 eV below r²SCAN's, and its conduction-band bottom 0.07 eV above r²SCAN's, whose gap is 0.50 eV with the supercell's settings. Unless it is said below, a deep level stays put while those edges move, so its depth changes by that edge's shift.", "The level (+1/−1) takes more than one electron at once, but there the charge 0 lies 0.05 eV higher by a hydrogen-like estimate, so near that a negative U isn't shown.", "At a charge of +1, it has 2 S at 2.35 to 2.79 Å, 1 As at 2.39 Å and 3 Cu at 2.48 to 2.64 Å, and one S atom has moved 0.7 Å away from it. At a charge of −1, it has 1 S at 2.21 Å, 2 Cu at 2.34 to 2.38 Å and 1 As at 2.46 Å, and one S atom has moved 1.8 Å away from it.", "At a charge of +3 it or the atoms near it can rearrange, but the best such structure that was found misses being stable by 0.12 eV where it comes nearest: it has 4 Cu at 2.40 to 2.43 Å and 6 S at 2.72 to 2.80 Å.", "These energies put the crystal 32 meV per atom above its competing phases of other formulas, so it is taken as level with them, which narrows the chemical potentials' range or fixes them.", "At a charge of +2, where it isn't stable, the last carriers may be the band's own, which only so small a cell holds near the defect. The level (+1/−1) lies inside r²SCAN's own valence band, and would leave the gap if it moved with that edge to HSE06's. The level (+1/−1) lies so near the valence-band top that the charge +1 may not be stable. Only its likeliest places were calculated, so a lower one may have been missed. Only the nearest neighbours are listed, so longer bonds may be left out."], "on_the_method": {"known_error": "This sort of defect wasn't checked systematically, but donors' levels deeper than 0.1 eV were 0.4 eV from measured ones on average, and anion vacancies' 0.6 eV; formation energies were 0.5 eV off for Schottky and Frenkel pairs, nearly all in halides, and a like calculation of neutral oxygen vacancies was 0.8 eV off."}}, "run_times": {"this_property": ["Our DFT code, r²SCAN single point (38 atoms, 18 k-points): 11 s on 16 vCPUs (AMD EPYC).", "Our DFT code, HSE06 single point with band energies (38 atoms, 12 k-points, bands at 3 k-points): 6.2 min on 32 vCPUs (AMD EPYC).", "Our DFT code, r²SCAN single point with band energies (38 atoms, 36 k-points, bands at 4 k-points): 49 s on 16 vCPUs (AMD EPYC).", "Our DFT code, r²SCAN DFPT permittivity and Born charges with their ground state (38 atoms, 12 k-points): 25 min on 16 vCPUs (AMD EPYC).", "Our DFT code, r²SCAN DFPT Γ-point phonons with their ground state (38 atoms, 12 k-points): 8.3 min on 16 vCPUs (AMD EPYC).", "pydefect, finite-size charge corrections, 21 runs: 2 to 3 s each on 4 vCPUs, summing to 51 s.", "Its runs, timed or not, include those on the perfect crystal, and any on an element, but not those behind its hull of competing phases."]}}